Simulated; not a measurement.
{"film": "amorphous In–Ga oxide (In:Ga = 2:1)", "defect": "one H in an oxygen vacancy", "method": "Plane-wave PAW DFT in VASP 6.6.1, with the potentials In_d, Ga_d_GW, Zn, O and H, at 450 eV, in a periodic amorphous cell of about 72 metal atoms, made self-consistent at the one k-point (¼, ¼, ¼). Each run begins with a rough one in PBEsol, which in a charged cell gives a BRMIX warning, as it starts from neutral atoms. Every run is a single point at a structure that r²SCAN relaxed in our DFT code, in a cell that a learned potential had quenched. A defect's structure is a minimum from a search about one site. It needn't be the lowest there, nor its charge the stable one. The cell has one defect for about 100 O, and a uniform background cancels any charge. Its O are matched to the perfect film's by the least movement, which also names any vacant site, and a distance from the defect is from the nearest of that site and its H. r²SCAN and LAK are meta-GGAs, and HSE06 is a screened hybrid. A shift is a core electron's binding energy, as XPS sees it, less its element's mean in the perfect cell. An initial-state shift has no hole, and is that of the depth of r²SCAN's 1s level, for the metals too. A shift with the hole comes from the cost in total energy of taking an electron from one atom's O 1s, In 3d, Ga 2p or Zn 2p shell and out of the cell, while the valence electrons relax, without spin, and the atoms and the other core electrons are held. That cost less the 1s level's depth is set against its mean over eight O, or two atoms of that metal, drawn at random from the perfect cell, and the difference is added to the initial-state shift. A defect's cell is aligned with the perfect one on the levels of the half of the atoms that lie furthest from the defect. The atoms described are any hydroxyl's O, the nearest metal to any H on metal and, where electrons are trapped, the nearby metal or pair of metals whose spheres gain most s electrons in r²SCAN. Beside an H, those must also match the metals that hold the electrons in our DFT code. If that leaves no O or no metal, the most changed one is added, which is that within 4 Å whose 1s level the defect moves most, up or down. In, Ga and Zn count as bonded to O within 2.65, 2.35 and 2.5 Å, and to H within 2.45, 2.2 and 2.25, and H to O within 1.3.", "film's_making": "The film is modelled by 8 cubic, periodic and stoichiometric cells of 180 atoms, with no surface and no hydrogen of their own. A learned potential cooled each from a melt, at 10 K/ps from 1,900 to 700 K, at no pressure. r²SCAN relaxed the cells to zero pressure, though a cube keeps a shear stress of about 1 GPa, and aged them: it put a vacancy (neutral, and +2) or a proton at each O, or a hydride beside each metal atom, relaxed, undid that and relaxed again, and kept any form that was over 0.04 eV lower with no O–O or metal–metal bond. A wider search can still find lower ones. A sputtered or ALD film isn't made so, and its structure may differ.", "known_errors": "An initial-state shift can have the wrong sign beside a defect: in our first 450 or so defects, r²SCAN's hole added 0.4 to 1.0 eV at a hydroxyl, and took 0.3 to 1.0 eV from a metal with trapped electrons, 0.2 ± 0.1 from a hydride's metal and 0.1 ± 0.2 from an O beside a vacancy. Beside a charged defect that was alone, with no free carriers, the shifts would be roughly 0.2 eV higher for each positive charge and lower for each negative one, which can be 100% of them, and that isn't added. The few drawn atoms leave the zero of the shifts with a hole unsure by about 0.04 eV, or 8% of a shift of 0.5 eV. In five defects' cells, a cutoff of 600 eV or four k-points moved r²SCAN's shifts by at most 0.01 eV, or 2% of their mean size. Between gases, such shifts were within about 5% of those of PySCF with all electrons, though each metal had only two or three gases. No larger cell was tried, and no second code has repeated a film.", "lab_check": "Against hydroxyls' measured O 1s shifts in eight crystalline hydroxides and oxyhydroxides, r²SCAN's were 14% (0.16 eV) off on average, mostly too small, which passes our bar of 25%. LAK's and HSE06's were 12% off. In amorphous InGaZnO₄, ZnGa₂O₄ and ZnAl₂O₄, seven separations of O 1s from a metal's line, less the same in that metal's own oxide, were 92% (0.23 eV) off in r²SCAN, which misses that bar, though the sources themselves scatter by 0.1 to 0.3 eV. The shifts of metal–metal bonds in GaSe and InSe had the right sign and were 33% too small, but are too few for a test. No shift at a vacancy or a hydride was checked.", "series": "XPS shifts: single H atoms in oxygen vacancies in amorphous In–Ga oxide (In:Ga = 2:1)", "cell": {"name": "cell 5, site 160", "atoms_with_no_defect": "In48 Ga24 O108", "side_Å": 13.2, "film's_density_g/cm³": 6.44}, "charge": "−1", "hydrogen_is": "H on metal", "metals_about_the_vacant_site_in_the_perfect_film": "InGa2", "atoms_within_4_Å_of_the_defect_or_described_below,_by_their_numbers_in_this_cell,_xyz_in_Å": "the vacant site: 0.39 -0.40 0.26; H 179: 0.00 0.00 0.00; Ga 64: -1.36 0.14 0.93; Ga 51: 1.40 -1.91 0.59; In 40: 1.18 0.72 -1.71; O 173: 2.50 -0.82 -0.78; O 172: -2.11 1.40 -0.34; O 158: 0.41 -2.73 -0.81; Ga 53: 1.63 -0.46 2.74; O 97: -2.45 -1.29 -0.11; O 114: -0.22 -0.54 -2.72; O 157: -1.20 1.70 2.02; In 32: -1.35 -2.10 -1.72; O 118: -1.62 -0.96 2.48; O 110: 2.26 2.01 -0.33; O 165: 0.27 -3.31 1.71; In 41: 3.65 0.48 0.48; O 80: 1.28 1.33 3.35; O 117: 2.77 -3.22 0.82; O 152: 3.51 -0.51 2.39; O 78: 0.61 2.29 -3.01; In 2: -3.62 0.30 -1.25; In 26: -1.99 3.22 0.74", "about_this_form": ["A wider search in r²SCAN has since found a lower form at this site and charge.", "In r²SCAN this form's highest filled level lies over the conduction edge or within 0.3 eV of it, so in a larger cell the band may take its electrons.", "Its H is bonded as at charge +1, and metals nearby trap the two further electrons. Except in Ga-rich films with no In, such forms nearly always lie over their site's form at +1 in HSE06, even with the Fermi level at the conduction edge."], "atoms": [{"line": "O 1s of atom 158", "is": "the most changed O within 4 Å", "neighbours_(and_how_many_O_each_metal_has)": "Ga at 1.90 Å (4 O), Ga at 1.90 Å (4 O), In at 2.08 Å (6 O)", "from_the_defect_Å": 2.56, "in_the_perfect_film": "Ga at 1.88 Å (5 O), Ga at 2.02 Å (5 O), In at 2.12 Å (6 O), In at 2.41 Å (5 O)", "moved_from_there_Å": 0.37, "initial-state_shift_in_r²SCAN_eV": -0.07, "of_which_the_change_from_the_perfect_film_eV": -0.34, "shift_with_the_hole_eV": {"r²SCAN": 0.07, "LAK": 0.07, "HSE06": 0.06}}, {"line": "Ga 2p of atom 64", "is": "the nearest metal to an H on metal", "neighbours": "O at 1.91, 1.92, 1.94 and 2.08 Å; H at 1.65 Å; nearest metal In at 3.15 Å", "from_the_defect_Å": 1.65, "in_the_perfect_film": "O at 1.85, 1.87, 1.92, 1.92 and 2.24 Å; nearest metal In at 3.17 Å", "moved_from_there_Å": 0.17, "initial-state_shift_in_r²SCAN_eV": -0.04, "of_which_the_change_from_the_perfect_film_eV": 0.3, "shift_with_the_hole_eV": {"r²SCAN": -0.27, "LAK": -0.25, "HSE06": -0.29}}, {"line": "Ga 2p of atom 53", "is": "a metal with a share of the trapped electrons", "neighbours": "O at 1.90, 1.92 and 1.92 Å; nearest metal Ga at 2.60 Å", "from_the_defect_Å": 2.77, "in_the_perfect_film": "O at 1.90, 1.91, 1.94, 1.94 and 2.10 Å; nearest metal Ga at 2.98 Å", "moved_from_there_Å": 1.58, "s_electrons_gained_in_r²SCAN": 0.15, "initial-state_shift_in_r²SCAN_eV": -0.01, "of_which_the_change_from_the_perfect_film_eV": -0.04, "shift_with_the_hole_eV": {"r²SCAN": -0.5, "LAK": -0.53, "HSE06": -0.54}}, {"line": "Ga 2p of atom 51", "is": "a metal with a share of the trapped electrons", "neighbours": "O at 1.90, 1.91, 2.07 and 2.12 Å; nearest metal Ga at 2.60 Å", "from_the_defect_Å": 1.85, "in_the_perfect_film": "O at 1.87, 1.88, 1.90, 2.02 and 2.03 Å; nearest metal In at 3.27 Å", "moved_from_there_Å": 0.34, "s_electrons_gained_in_r²SCAN": 0.09, "initial-state_shift_in_r²SCAN_eV": -0.1, "of_which_the_change_from_the_perfect_film_eV": -0.23, "shift_with_the_hole_eV": {"r²SCAN": -0.63, "LAK": -0.64, "HSE06": -0.69}}], "other_atoms_within_4_Å": {"columns": "the atom (and its neighbours), its distance from the defect in Å, its initial-state shift in r²SCAN, and the change in that from the perfect film, in eV", "rows": ["In 40 (5 O and 1 H, was 6 O) 2.20 0.15 -0.21", "O 173 (In2Ga2) 2.40 0.16 -0.27", "O 172 (In2Ga) 2.55 -0.55 -0.27", "O 97 (In3Ga) 2.77 0.39 0.14", "O 114 (In2Ga) 2.78 -0.16 -0.09", "O 157 (InGa2) 2.90 -0.33 0.01", "In 32 (6 O) 3.03 0.23 -0.04", "O 118 (InGa2) 3.04 -0.30 -0.03", "O 110 (In2Ga) 3.04 0.01 -0.19", "O 165 (In3Ga) 3.25 0.26 -0.26", "In 41 (6 O) 3.39 0.07 -0.11", "O 80 (InGa2) 3.65 0.04 0.04", "O 117 (In2Ga2) 3.74 -0.13 -0.27", "O 152 (In3Ga) 3.78 -0.01 -0.02", "O 78 (In2Ga) 3.83 0.26 -0.06", "In 2 (6 O, was 5 O) 3.84 0.21 -0.02", "In 26 (6 O) 3.86 -0.12 -0.08"]}, "initial-state_shifts_in_r²SCAN_of_the_cell's_107_O": {"mean_change_from_the_perfect_film_of_the_13_within_4_Å_eV": -0.12, "greatest_eV": {"here": 0.98, "at_the_same_sites_in_the_perfect_film": 0.93}, "number_over_+0.8_eV": {"here": 3, "at_the_same_sites_in_the_perfect_film": 5}}, "rough_addition_to_the_shifts_beside_the_defect_if_it_were_alone,_with_no_background_or_free_carriers,_as_a_point_charge_in_the_film's_calculated_static_permittivity_eV": -0.17, "mean_seconds_for_one_hole_on_16_vCPUs,_with_the_last_two_starting_from_r²SCAN's_orbitals": {"the start in PBEsol": 273, "r²SCAN": 412, "LAK": 597, "HSE06": 2505}, "run_times": ["r²SCAN ground state, with core levels and field gradients, in VASP, 2 runs (180 atoms): 598 to 672 s each on 16 vCPUs (AMD EPYC, Intel Xeon).", "single points with a core hole in r²SCAN, then LAK, then HSE06, in VASP, 4 runs (180 atoms): 3,020 to 4,739 s each on 16 vCPUs (AMD EPYC, Intel Xeon).", "LAK ground state, with core levels and field gradients, in VASP (180 atoms): 955 s on 16 vCPUs (AMD EPYC).", "HSE06 ground state, with core levels and field gradients, in VASP (180 atoms): 4,242 s on 16 vCPUs (AMD EPYC)."]}